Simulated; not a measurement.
{"formula": "K2FeNpO6", "space_group": "Fm-3m", "property": "Mössbauer parameters", "of": {"nucleus": "237Np"}, "method": {"name": "r²SCAN", "program": "dft", "known_error": "In our tests its isomer shifts missed 6 measured ones by 6 mm/s on average, of a range of 92."}, "notes": ["The parameters are for atoms at rest. They are calculated with harder PAW data than usual. Velocities are for the γ ray of 59.54 keV. They are calculated without the U, on the structure and in the magnetic order that r²SCAN+U gave. The coupling is eQVzz, for the ground level's tabulated quadrupole moment Q of +3886 mb (Stone, IAEA, INDC(NDS)-0833, 2021).", "The isomer shift is against NpAl₂, from the density at the nucleus by a straight line that is fitted to the measured shifts of 6 sites. So few sites, of which only one is in a metal, make the known error itself unsure. The one of Np(VI) was missed by 16 mm/s when it was left out of the fit. We haven't compared this nucleus's calculated couplings with measured ones.", "Spin–orbit coupling is left out, which can move the gradients at and beside Np. In our tests it moved some heavy elements' by next to nothing, and Bi's in Bi₂Se₃ by over half.", "The gradients are those of the magnetic state, whose order, uneven filling of the orbitals or slight distortion can give a site a gradient or an asymmetry that the structure's symmetry forbids.", "The remaining notes are on the crystal's structure and ground state.", "In our tests on oxides, the gap in r²SCAN with a U missed measured ones by 0.5 eV on average, and was about as often too wide as too narrow.", "With spin–orbit coupling a gap in r²SCAN+U is usually too narrow, so it needn't be nearer the real one than the gap without.", "r²SCAN+U can choose the wrong magnetic order, or give one to a crystal that really has none."], "structure": {"cell": {"a": 8.103}, "sites": [["K", "8c", 0.25, 0.25, 0.25], ["Fe", "4a", 0, 0, 0], ["Np", "4b", 0.5, 0.5, 0.5], ["O", "24e", 0.2507, 0, 0]], "relaxed_in": "r²SCAN+U (U = 2.5 eV on Fe and 1 eV on Np)", "starting_structure": "a calculated one from the Alexandria database"}, "values": {"sites": {"Np": {"isomer_shift_mm_per_s": -79, "quadrupole_coupling_mm_per_s": null}}}, "ground_state": {"method": "r²SCAN+U", "program": "dft", "energy_above_hull_meV_per_atom": 70, "magnetic_order": "antiferromagnetic"}, "notes_on_the_results": {"notes": ["At Np the calculation gives a quadrupole coupling eQVzz of −0.60 mm/s, from Vzz = −0.31 along ⟨100⟩ (towards a neighbouring O) and η = 0, with Vzz in 10²¹ V/m².", "No quadrupole coupling is given as a value, since the f shell may be partly filled, and this calculation can't be relied on for which of its orbitals are filled.", "No hyperfine field is given, since at Np it usually comes mostly from the 5f electrons' orbital moment, which needs spin–orbit coupling.", "The structure's symmetry would allow no gradient at Np, but the magnetic order, or a distortion too slight to be shown, breaks that symmetry."]}, "run_times": {"this_property": ["r²SCAN single point (20 atoms, 36 k-points, spin-polarised): 32 s on 4 vCPUs (Intel Xeon).", "r²SCAN single point (20 atoms, 150 k-points, spin-polarised): 13 s on 16 vCPUs (AMD EPYC).", "r²SCAN single point with electric field gradients (20 atoms, 150 k-points, spin-polarised, 800 eV cutoff): 34 s on 16 vCPUs (AMD EPYC).", "Together these used 15 vCPU-minutes."]}}